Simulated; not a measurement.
{"formula": "La2MnRhO6", "space_group": "C2/m", "property": "electric field gradients and quadrupole couplings", "method": {"name": "r²SCAN+U (U = 1.7 eV on Mn)", "program": "dft", "known_error": "In our tests on 74 crystals, none a known magnet or with a U, 83 quadrupole couplings lay typically 10% from the measured ones, but small ones can be far off, and in four salts with nearly degenerate d orbitals Fe's Mössbauer splittings were mostly 1.6 to 3 times too large."}, "notes": ["The gradients are for atoms at rest. Vzz is the tensor's principal value of largest size. A coupling is the size of eQVzz/h, for the isotope's tabulated quadrupole moment Q (Stone, IAEA, INDC(NDS)-0833, 2021). A site's number counts its element's sites in the structure's order.", "The gradients are those of the magnetic state, whose order, uneven filling of the orbitals or slight distortion can give a site a gradient or an asymmetry that the structure's symmetry forbids. Where it makes a site's atoms differ, the largest is given. An NQR line leaves out the hyperfine field of that order, which would split it.", "The remaining notes are on the crystal's structure and ground state.", "In our tests on oxides, the gap in r²SCAN with a U missed measured ones by 0.5 eV on average, and was about as often too wide as too narrow.", "r²SCAN+U can choose the wrong magnetic order, or give one to a crystal that really has none."], "caution": "Some of these results are doubtful; see the notes after them.", "structure": {"cell": {"a": 9.762, "b": 5.416, "c": 5.552, "beta": 122.83}, "sites": [["La", "4i", 0.2519, 0, 0.761], ["Mn", "2a", 0, 0, 0], ["Rh", "2d", 0, 0.5, 0.5], ["O", "4i", 0.2546, 0, 0.3406], ["O", "8j", 0.053, 0.2471, 0.8118]], "relaxed_in": "r²SCAN+U (U = 1.7 eV on Mn)", "starting_structure": "a calculated one from the Alexandria database"}, "values": {"sites": {"La": {"Vzz_1e21_V_per_m2": -11.7, "asymmetry": 0.95, "isotope": "139La", "quadrupole_coupling_size_MHz": 58.1, "highest_NQR_line_MHz": 11.2}, "Mn": {"Vzz_1e21_V_per_m2": -3.72, "asymmetry": 0.24, "Vzz_axis": "at 78° to its shortest bond (to O)", "isotope": "55Mn", "quadrupole_coupling_size_MHz": 29.7, "highest_NQR_line_MHz": 8.81}, "Rh": {"Vzz_1e21_V_per_m2": -2.13, "asymmetry": 0.23}, "O1": {"Vzz_1e21_V_per_m2": 8.42, "asymmetry": 0.23, "isotope": "17O", "quadrupole_coupling_size_MHz": 5.21, "highest_NQR_line_MHz": 1.55}, "O2": {"Vzz_1e21_V_per_m2": 8.8, "asymmetry": 0.32, "isotope": "17O", "quadrupole_coupling_size_MHz": 5.45, "highest_NQR_line_MHz": 1.6}}}, "ground_state": {"method": "r²SCAN+U", "program": "dft", "energy_above_hull_meV_per_atom": 20, "magnetic_order": "antiferromagnetic"}, "notes_on_the_results": {"notes": ["By Löwdin's projections, Mn's d orbitals hold 5.06 electrons, and dxy + dx²−y² − (dxz + dyz)/2 − dz² is −0.34, with z along the axis of Vzz. These counts move charge from anions to cations, so they compare only between sites with like neighbours, and to about 0.03 electron. A positive imbalance makes Vzz more positive, but uneven p orbitals, which aren't counted, often outweigh it.", "Where the asymmetry is near 1, Vzz's sign and axis say little.", "The remaining notes are on the crystal's structure and ground state.", "Another structure of this formula, one from the Materials Project in space group P2_1/c, lies 6 meV per atom below the crystal.", "The electrons with a U may settle in several states, and this is the lowest that a search found in this cell."]}, "run_times": {"this_property": ["r²SCAN+U single point with electric field gradients (20 atoms, 150 k-points, spin-polarised): 21 s on 16 vCPUs (AMD EPYC).", "r²SCAN+U single point (20 atoms, 150 k-points, spin-polarised): 41 s on 16 vCPUs (AMD EPYC).", "Together these used 17 vCPU-minutes."]}}